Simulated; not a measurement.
{"formula": "C24H16Br4Cu2FeN8", "space_group": "P-1", "property": "electric field gradients and quadrupole couplings", "method": {"name": "r²SCAN+rVV10", "program": "dft", "known_error": "In our tests on 74 crystals, 83 quadrupole couplings of various elements lay typically 10% from the measured ones, and within 25% four times in five, though small ones can be far off."}, "notes": ["The gradients are for atoms at rest. Vzz is the tensor's principal value of largest size. A coupling is the size of eQVzz/h, for the isotope's tabulated quadrupole moment Q (Stone, IAEA, INDC(NDS)-0833, 2021). A site's number counts its element's sites in the structure's order.", "Our tests had no ²H, and no ¹⁴N in a molecule. Where water or a CH₃, NH₃ or NH₄ group turns, a measured coupling is an average, and can be far smaller.", "The remaining notes are on the crystal's structure and ground state.", "r²SCAN+rVV10 puts Cu's and Ag's filled d levels too high, so such a compound's gap is typically 0.6 to 1.1 eV too narrow, and can close."], "caution": "Some of these results are doubtful; see the notes after them.", "structure": {"cell": {"a": 7.65, "b": 8.305, "c": 10.06, "alpha": 88.36, "beta": 90.59, "gamma": 89.23}, "sites": [["Cu", "2i", 0.506, 0.7118, 0.8185], ["Fe", "1a", 0, 0, 0], ["C", "2i", 0.0097, 0.4497, 0.7908], ["C", "2i", 0.0129, 0.674, 0.1161], ["C", "2i", 0.0558, 0.1331, 0.7315], ["C", "2i", 0.0624, 0.4133, 0.6636], ["C", "2i", 0.0834, 0.2523, 0.6348], ["C", "2i", 0.2979, 0.8102, 0.8727], ["C", "2i", 0.2814, 0.1857, 0.1477], ["C", "2i", 0.4133, 0.7259, 0.3775], ["C", "2i", 0.42, 0.5659, 0.3428], ["C", "2i", 0.458, 0.3634, 0.8585], ["C", "2i", 0.4674, 0.8462, 0.2897], ["C", "2i", 0.4683, 0.2009, 0.8319], ["N", "2i", 0.0118, 0.1699, 0.8561], ["N", "2i", 0.1835, 0.8831, 0.9193], ["N", "2i", 0.1674, 0.1152, 0.0991], ["N", "2i", 0.4854, 0.5212, 0.2261], ["H", "2i", 0.0131, 0.426, 0.183], ["H", "2i", 0.052, 0.6507, 0.0156], ["H", "2i", 0.0722, 0.0068, 0.7112], ["H", "2i", 0.0874, 0.508, 0.5904], ["H", "2i", 0.3727, 0.4711, 0.4087], ["H", "2i", 0.4012, 0.4039, 0.9504], ["H", "2i", 0.4235, 0.1125, 0.9045], ["H", "2i", 0.4607, 0.9721, 0.3146], ["Br", "2i", 0.1559, 0.1959, 0.4623], ["Br", "2i", 0.3349, 0.7746, 0.5504]], "relaxed_in": "r²SCAN+rVV10", "starting_structure": "a measured one from the Crystallography Open Database"}, "values": {"sites": {"Cu": {"Vzz_1e21_V_per_m2": 16.0, "asymmetry": 0.31, "Vzz_axis": "at 86° to its shortest bond (to C)", "isotope": "63Cu", "quadrupole_coupling_size_MHz": 85.2, "highest_NQR_line_MHz": 43.3}, "Fe": {"Vzz_1e21_V_per_m2": 3.91, "asymmetry": 0.54}, "C1": {"Vzz_1e21_V_per_m2": 3.08, "asymmetry": 0.05}, "C2": {"Vzz_1e21_V_per_m2": -2.83, "asymmetry": 0.97}, "C3": {"Vzz_1e21_V_per_m2": -2.58, "asymmetry": 0.96}, "C4": {"Vzz_1e21_V_per_m2": 3.22, "asymmetry": 0.17}, "C5": {"Vzz_1e21_V_per_m2": -3.26, "asymmetry": 0.54}, "C6": {"Vzz_1e21_V_per_m2": -5.61, "asymmetry": 0.02}, "C7": {"Vzz_1e21_V_per_m2": -5.63, "asymmetry": 0.02}, "C8": {"Vzz_1e21_V_per_m2": -3.35, "asymmetry": 0.53}, "C9": {"Vzz_1e21_V_per_m2": 2.3, "asymmetry": 0.95}, "C10": {"Vzz_1e21_V_per_m2": 2.63, "asymmetry": 0.96}, "C11": {"Vzz_1e21_V_per_m2": 3.47, "asymmetry": 0.21}, "C12": {"Vzz_1e21_V_per_m2": 3.4, "asymmetry": 0.17}, "N1": {"Vzz_1e21_V_per_m2": -5.84, "asymmetry": 0.17, "isotope": "14N", "quadrupole_coupling_size_MHz": 2.89, "highest_NQR_line_MHz": 2.29}, "N2": {"Vzz_1e21_V_per_m2": -5.21, "asymmetry": 0.22, "isotope": "14N", "quadrupole_coupling_size_MHz": 2.58, "highest_NQR_line_MHz": 2.08}, "N3": {"Vzz_1e21_V_per_m2": -5.36, "asymmetry": 0.26, "isotope": "14N", "quadrupole_coupling_size_MHz": 2.65, "highest_NQR_line_MHz": 2.16}, "N4": {"Vzz_1e21_V_per_m2": -6.78, "asymmetry": 0.19, "isotope": "14N", "quadrupole_coupling_size_MHz": 3.35, "highest_NQR_line_MHz": 2.67}, "H1": {"Vzz_1e21_V_per_m2": 2.81, "asymmetry": 0.07, "isotope": "2H", "quadrupole_coupling_size_MHz": 0.194, "highest_NQR_line_MHz": 0.149}, "H2": {"Vzz_1e21_V_per_m2": 2.88, "asymmetry": 0.08, "isotope": "2H", "quadrupole_coupling_size_MHz": 0.199, "highest_NQR_line_MHz": 0.153}, "H3": {"Vzz_1e21_V_per_m2": 2.83, "asymmetry": 0.08, "isotope": "2H", "quadrupole_coupling_size_MHz": 0.195, "highest_NQR_line_MHz": 0.15}, "H4": {"Vzz_1e21_V_per_m2": 2.86, "asymmetry": 0.05, "isotope": "2H", "quadrupole_coupling_size_MHz": 0.197, "highest_NQR_line_MHz": 0.151}, "H5": {"Vzz_1e21_V_per_m2": 2.78, "asymmetry": 0.09, "isotope": "2H", "quadrupole_coupling_size_MHz": 0.192, "highest_NQR_line_MHz": 0.149}, "H6": {"Vzz_1e21_V_per_m2": 2.79, "asymmetry": 0.07, "isotope": "2H", "quadrupole_coupling_size_MHz": 0.193, "highest_NQR_line_MHz": 0.148}, "H7": {"Vzz_1e21_V_per_m2": 2.8, "asymmetry": 0.05, "isotope": "2H", "quadrupole_coupling_size_MHz": 0.194, "highest_NQR_line_MHz": 0.148}, "H8": {"Vzz_1e21_V_per_m2": 2.83, "asymmetry": 0.05, "isotope": "2H", "quadrupole_coupling_size_MHz": 0.195, "highest_NQR_line_MHz": 0.149}, "Br1": {"Vzz_1e21_V_per_m2": 76.8, "asymmetry": 0.08, "isotope": "79Br", "quadrupole_coupling_size_MHz": 573, "highest_NQR_line_MHz": 287}, "Br2": {"Vzz_1e21_V_per_m2": 75.3, "asymmetry": 0.12, "isotope": "79Br", "quadrupole_coupling_size_MHz": 562, "highest_NQR_line_MHz": 282}}}, "ground_state": {"method": "r²SCAN+rVV10", "program": "dft", "energy_above_hull_meV_per_atom": 339, "magnetic_order": "none"}, "notes_on_the_results": {"notes": ["By Löwdin's projections, Cu's d orbitals hold 9.65 electrons, and dxy + dx²−y² − (dxz + dyz)/2 − dz² is −0.10, with z along the axis of Vzz. These counts move charge from anions to cations, so they compare only between sites with like neighbours, and to about 0.03 electron. A positive imbalance makes Vzz more positive, but uneven p orbitals, which aren't counted, often outweigh it.", "Where the asymmetry is near 1, Vzz's sign and axis say little.", "The remaining notes are on the crystal's structure and ground state.", "Its volume ends 11% smaller and its cell's a ends 7% shorter than in the measured structure from which it began. The calculation leaves out thermal and zero-point expansion.", "An atom of Fe has a shortest bond of 1.90 Å, against 2.16 in the starting structure. So it may have ended in a lower spin state than the real crystal's, and then the structure, moments and gap aren't the real one's."]}, "run_times": {"this_property": ["r²SCAN+rVV10 single point with electric field gradients (55 atoms, 64 k-points): 41 s on 16 vCPUs (AMD EPYC).", "r²SCAN+rVV10 single point (55 atoms, 64 k-points): 55 s on 16 vCPUs (AMD EPYC).", "Together these used 26 vCPU-minutes."]}}